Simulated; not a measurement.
{"formula": "ScCuAs2", "space_group": "P4/nmm", "property": "orbital make-up of the electronic states", "method": {"name": "r²SCAN, with Löwdin's projections of the states", "program": "our DFT code", "known_error": "In our tests on 61 crystals, our DFT code and VASP agreed within 0.05 eV on a centre and 1 point on a share nine times in ten, but another choice of orbitals often changes a share by 10 to 60% of itself, and typically moves a centre by 0.1 eV, or by 0.3 for an early metal's d and 0.7 for a metal's p."}, "notes": ["Our DFT code projects the states on free atoms' orbitals, made orthogonal by Löwdin's method, and our own script averages over energy, so counts and shares are approximate.", "A shell's centre is the mean energy of the middle 80% of its filled states, over all its element's atoms, and its marks are the means around their 10% and 90% points. Its count includes its share of the bonds, so a formally empty shell has one too.", "Energies are from the Fermi level, and states are counted down to −12 eV, or −17 for Sc 3d, As 4s and As 4p. A shell may have gaps between its marks, so its centre is a mean and needn't be a level. Weight in a distant band can pull a mark far out, and the centre too.", "Densities of states are of both spins, and are converged to about 5%, except beside narrow peaks and in dips. Those at the Fermi level are averaged over about 0.1 eV, so beside a steep edge they take in its tail.", "The rest of the states lies in shells that aren't named, such as most elements' outer s, or in no orbital, as between the atoms. Most metals' empty p shells aren't projected on, so their neighbours' counts and shares take in part of that weight.", "The d shell of Sc is wide enough to take in part of the neighbours' states, so its weight in the filled states and at the Fermi level can be too high."], "values": {"filled_shells": {"Sc 3d": {"electrons_per_atom": 1.9, "centre_eV": -2.52, "lower_mark_eV": -8.1, "upper_mark_eV": -0.6}, "Cu 3d": {"electrons_per_atom": 9.7, "centre_eV": -3.19, "lower_mark_eV": -4.5, "upper_mark_eV": -1.8}, "As 4s": {"electrons_per_atom": 1.7, "centre_eV": -11.24, "lower_mark_eV": -13.4, "upper_mark_eV": -5.6}, "As 4p": {"electrons_per_atom": 3.8, "centre_eV": -3.6, "lower_mark_eV": -6.9, "upper_mark_eV": -0.9}}, "states_at_the_fermi_level_per_eV_per_atom": 0.2, "mean_states_per_eV_per_atom_in_ranges_from_the_fermi_level": {"−1.5 to 0 eV": 0.49, "−0.3 to 0 eV": 0.23, "0 to 0.3 eV": 0.18, "0 to 1.5 eV": 0.22}, "shares_at_the_fermi_level_percent": {"As 4p": 55, "Sc 3d": 24, "Cu 3d": 11, "As 4s": 6, "the rest": 4}, "states_at_the_fermi_level_per_eV_per_atom_of_its_element": {"Sc 3d": 0.2, "Cu 3d": 0.087, "As 4s": 0.024, "As 4p": 0.22}}, "structure": {"origin_choice": 2, "cell": {"a": 3.758, "c": 9.562}, "sites": [["Sc", "2c", 0.25, 0.25, 0.2677], ["Cu", "2a", 0.75, 0.25, 0], ["As", "2b", 0.75, 0.25, 0.5], ["As", "2c", 0.25, 0.25, 0.83]], "relaxed_in": "r²SCAN", "starting_structure": "a calculated one from the Open Quantum Materials Database"}, "ground_state": {"method": "r²SCAN", "program": "our DFT code", "energy_above_hull_meV_per_atom": 14, "magnetic_order": "none"}, "notes_on_the_results": {"notes": ["Within 1.5 eV of the Fermi level the density of states, per eV and atom and averaged over about 0.1 eV, is highest (0.73) at the lower end of that range. Within 1.5 eV of the Fermi level it is lowest (0.12) at +0.50 eV."]}, "run_times": {"this_property": ["Our DFT code, r²SCAN single point with density of states (8 atoms, 400 k-points, 2,268-point k-mesh for the density of states): 15 s on 16 vCPUs (AMD EPYC)."]}}